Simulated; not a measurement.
{"formula": "Zn2SnO4", "space_group": "Imma", "property": "surface energy and band edges", "of": {"face": "(1 0 1)", "termination": "half a plane of Zn, with Zn at 0.70 Å and 4 O at 1.31 Å beneath it as cut"}, "method": {"name": "r²SCAN on a slab, with HSE06 for the band edges that are marked so", "program": "dft", "known_error": "In our tests on ten faces, ionisation energies were on average 0.4 eV off in HSE06 and 0.8 in r²SCAN, and up to 1.1 and 1.7 too low (MgO), and seven faces' affinities 0.3 and 0.4 eV off on average, and up to 0.9 and 1.2; the surface energy is untested."}, "notes": ["The band edges are the crystal's own, and leave out the face's states in the gap.", "The cut leaves half of one plane on each side, and a face that ends in a whole plane can have very different values.", "The cut breaks 15.2 Zn–O (2.02 to 2.16 Å) bonds per nm², for the two new faces together.", "The slab is bare and stoichiometric. A learned potential (PET-OMat) chose its cut and starting positions, from which r²SCAN relaxed it, with its middle held. A reconstruction may have been missed.", "The values leave out spin–orbit coupling.", "The remaining notes are on the crystal's structure and ground state.", "The gap of an oxide of Zn, Cd, In or tetravalent Sn in r²SCAN is often half the real one."], "caution": "The crystal's structure or ground state is in some doubt; see the notes after the results.", "structure": {"cell": {"a": 5.996, "b": 6.236, "c": 8.672}, "sites": [["Zn", "4c", 0.25, 0.25, 0.25], ["Zn", "4e", 0, 0.25, 0.641], ["Sn", "4a", 0, 0, 0], ["O", "8h", 0, 0.0168, 0.2348], ["O", "8i", 0.2332, 0.25, 0.0008]], "relaxed_in": "r²SCAN", "starting_structure": "a calculated one from the Materials Project", "slab": {"atoms": 140, "thickness_A": 24.7, "surface_cell": {"a": 6.12, "b": 10.74, "gamma": 91.2}}}, "values": {"surface_energy_J_per_m2": 1.18, "ionisation_energy_eV": 5.18, "electron_affinity_eV": 3.6, "ionisation_energy_hse06_eV": 5.96, "electron_affinity_hse06_eV": 3.14, "gap_at_face_eV": 1.42, "empty_surface_states_below_conduction_bottom_eV": 0.16, "tensile_surface_stress_averaged_over_directions_N_per_m": -1.4, "outer_atoms_move_out_from_slab_middle_A": {"Zn": -0.26}}, "measured": ["Measured on Zn2SnO4 (Fd-3m): electron affinity 4.1 eV.", "Measured on Zn2SnO4 (Fd-3m): electron affinity 4.33 eV.", "Measured on Zn2SnO4 (Fd-3m): ionisation energy 7.94 eV."], "ground_state": {"method": "r²SCAN", "program": "dft", "energy_above_hull_meV_per_atom": 19, "magnetic_order": "none"}, "notes_on_the_results": {"notes": ["The remaining notes are on the crystal's structure and ground state.", "Learned potentials relaxed some other structures of this formula and put them higher, and DFT didn't calculate them, so one may still be lower."]}, "run_times": {"this_property": ["The learned potential PET-OMat, first guess at the structure, which DFT may not use (14 atoms): 11 s on 4 vCPUs (AMD EPYC).", "The learned potential PET-OMat, screening and relaxations of candidate slabs, 3 runs (at most 128 atoms): from 2.0 min (1 face) to 8.6 min (12 faces) on 16 vCPUs, summing to 13 min.", "r²SCAN relaxation in a fixed cell (84 atoms, 4 k-points, cell with vacuum, 5 steps): 4 s on one H100 GPU.", "r²SCAN relaxation in a fixed cell, 4 runs (cell with vacuum): from 32 s (84 atoms, 6 k-points, 6 steps) to 81 s (140 atoms, 4 k-points, 4 steps) on 16 vCPUs (AMD EPYC), summing to 4.3 min.", "r²SCAN relaxation in a fixed cell (42 atoms, 9 k-points, cell with vacuum, 5 steps): 23 s on 4 vCPUs (AMD EPYC 9R45).", "r²SCAN single point, 10 runs: from 21 s (84 atoms, 4 k-points, cell with vacuum) to 1.9 min (70 atoms, 90 k-points, cell with vacuum) on 16 vCPUs, summing to 8.6 min.", "r²SCAN single point, 6 runs: from 14 s (14 atoms, 96 k-points) to 68 s (42 atoms, 25 k-points, cell with vacuum) on 4 vCPUs, summing to 3.1 min.", "r²SCAN single point with band energies, 3 runs (cell with vacuum): from 57 s (70 atoms, 25 k-points, bands at 22 k-points) to 4.0 min (140 atoms, 9 k-points, bands at 16 k-points) on 16 vCPUs (AMD EPYC), summing to 7.8 min.", "r²SCAN single point with band energies, 2 runs (14 atoms, bands at 1 k-point): 7 s (48 k-points) and 10 s (4×4×4 k-mesh) on 4 vCPUs (AMD EPYC).", "HSE06 single point (14 atoms, 4×4×4 k-mesh): 10 s on 16 vCPUs (AMD EPYC).", "HSE06 single point, 2 runs (84 atoms, 4 k-points, cell with vacuum): 25 to 35 min each on 32 vCPUs (AMD EPYC).", "HSE06 single point (42 atoms, 9 k-points, cell with vacuum): 4.3 min on 16 vCPUs (AMD EPYC).", "Together these used 42 vCPU-hours and 4 s of an H100.", "These runs were for 3 cuts of its faces together."]}}